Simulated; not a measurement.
{"formula": "Ba5AgP", "space_group": "P2_1/m", "property": "electric field gradients and quadrupole couplings", "method": {"name": "r²SCAN", "program": "dft", "known_error": "In our tests on 74 crystals, none a known magnet or with a U, 83 quadrupole couplings lay typically 10% from the measured ones, but small ones can be far off, and in four salts with nearly degenerate d orbitals Fe's Mössbauer splittings were mostly 1.6 to 3 times too large."}, "notes": ["The gradients are for atoms at rest. Vzz is the tensor's principal value of largest size. A coupling is the size of eQVzz/h, for the isotope's tabulated quadrupole moment Q (Stone, IAEA, INDC(NDS)-0833, 2021). A site's number counts its element's sites in the structure's order.", "The gradients are those of the magnetic state, whose order, uneven filling of the orbitals or slight distortion can give a site a gradient or an asymmetry that the structure's symmetry forbids. Where it makes a site's atoms differ, the largest is given. An NQR line leaves out the hyperfine field of that order, which would split it.", "The remaining notes are on the crystal's structure and ground state.", "r²SCAN can give a metal moments that are too large, or that the real one lacks, and can choose the wrong order."], "caution": "Some of these results are doubtful; see the notes after them.", "values": {"sites": {"Ba1": {"Vzz_1e21_V_per_m2": -6.98, "asymmetry": 0.36, "Vzz_axis": "towards a neighbouring P", "isotope": "137Ba", "quadrupole_coupling_size_MHz": 39.8, "highest_NQR_line_MHz": 20.3}, "Ba2": {"Vzz_1e21_V_per_m2": 15.2, "asymmetry": 0.03, "Vzz_axis": "at 86° to its shortest bond (to P)", "isotope": "137Ba", "quadrupole_coupling_size_MHz": 87.0, "highest_NQR_line_MHz": 43.5}, "Ba3": {"Vzz_1e21_V_per_m2": -3.01, "asymmetry": 0.5, "Vzz_axis": "towards a neighbouring P", "isotope": "137Ba", "quadrupole_coupling_size_MHz": 17.2, "highest_NQR_line_MHz": 8.92}, "Ba4": {"Vzz_1e21_V_per_m2": 5.57, "asymmetry": 0.44, "Vzz_axis": "at 84° to its shortest bond (to P)", "isotope": "137Ba", "quadrupole_coupling_size_MHz": 31.8, "highest_NQR_line_MHz": 16.4}, "Ba5": {"Vzz_1e21_V_per_m2": 3.47, "asymmetry": 0.19, "Vzz_axis": "at 21° to its shortest bond (to Ag)", "isotope": "137Ba", "quadrupole_coupling_size_MHz": 19.8, "highest_NQR_line_MHz": 9.97}, "Ag": {"Vzz_1e21_V_per_m2": -4.08, "asymmetry": 0.49}, "P": {"Vzz_1e21_V_per_m2": 0.44, "asymmetry": 0.14}}}, "structure": {"cell": {"a": 9.206, "b": 4.845, "c": 14.636, "beta": 91.71}, "sites": [["Ba", "2e", 0.0771, 0.25, 0.1691], ["Ba", "2e", 0.3624, 0.25, 0.7792], ["Ba", "2e", 0.3652, 0.25, 0.3665], ["Ba", "2e", 0.6835, 0.25, 0.9894], ["Ba", "2e", 0.8544, 0.25, 0.4284], ["Ag", "2e", 0.9238, 0.25, 0.661], ["P", "2e", 0.43, 0.25, 0.1391]], "relaxed_in": "r²SCAN", "starting_structure": "a calculated one from the Alexandria database"}, "ground_state": {"method": "r²SCAN", "program": "dft", "energy_above_hull_meV_per_atom": 43, "magnetic_order": "ferromagnetic", "kind_of_order_is_decided_in_this_method": false}, "notes_on_the_results": {"notes": ["At Ag and P, a coarser mesh of k-points may change the gradient by up to a quarter, or by 0.04 × 10²¹ V/m² where it is small.", "The remaining notes are on the crystal's structure and ground state.", "The magnetic order is undecided, since a rougher run with opposed spins, which are slight within the atomic spheres, ended near or below parallel spins and wasn't followed up."]}, "run_times": {"this_property": ["r²SCAN single point with electric field gradients, with its SCF unconverged (14 atoms, 300 k-points, spin-polarised): 8.6 min on 16 vCPUs (AMD EPYC).", "r²SCAN single point with electric field gradients (14 atoms, 300 k-points, spin-polarised): 17 min on 32 vCPUs (AMD EPYC).", "r²SCAN single point with electric field gradients (14 atoms, 150 k-points, spin-polarised): 21 min on 16 vCPUs (AMD EPYC).", "Together these used 17 vCPU-hours."]}}